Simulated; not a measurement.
{"formula": "ZnS", "space_group": "P3m1", "property": "orbital make-up of the electronic states", "method": {"name": "r²SCAN, with Löwdin's projections of the states", "program": "our DFT code", "known_error": "In our tests on 61 crystals, our DFT code and VASP agreed within 0.05 eV on a centre and 1 point on a share nine times in ten, but another choice of orbitals often changes a share by 10 to 60% of itself, and typically moves a centre by 0.1 eV, or by 0.3 for an early metal's d and 0.7 for a metal's p."}, "notes": ["Our DFT code projects the states on free atoms' orbitals, made orthogonal by Löwdin's method, and our own script averages over energy, so counts and shares are approximate.", "A shell's centre is the mean energy of the middle 80% of its filled states, over all its element's atoms, and its marks are the means around their 10% and 90% points. Its count includes its share of the bonds, so a formally empty shell has one too.", "In our tests against measurement (in arXiv:1505.05245 and arXiv:2007.11150), r²SCAN put the d states of Zn and Cd 1.6 to 3.2 eV too high.", "Energies are from the valence-band top, and states are counted down to −17 eV. A shell may have gaps between its marks, so its centre is a mean and needn't be a level. Weight in a distant band can pull a mark far out, and the centre too.", "The shares of the highest filled and the lowest empty state are means over any states that are degenerate with them. Those within 0.3 eV can differ, since a flatter band nearby can outweigh that state.", "The remaining notes are on the crystal's structure and ground state.", "The gap in r²SCAN is typically 20 to 30% too narrow, by our tests."], "caution": "Some of these results are doubtful; see the notes after them.", "structure": {"cell": {"a": 3.81, "c": 74.71}, "sites": [["Zn", "1a", 0, 0, 0], ["Zn", "1a", 0, 0, 0.0834], ["Zn", "1a", 0, 0, 0.1668], ["Zn", "1a", 0, 0, 0.2918], ["Zn", "1a", 0, 0, 0.3752], ["Zn", "1a", 0, 0, 0.5001], ["Zn", "1a", 0, 0, 0.6251], ["Zn", "1a", 0, 0, 0.7501], ["Zn", "1a", 0, 0, 0.8751], ["Zn", "1b", "1/3", "2/3", 0.0417], ["Zn", "1b", "1/3", "2/3", 0.2085], ["Zn", "1b", "1/3", "2/3", 0.3335], ["Zn", "1b", "1/3", "2/3", 0.4585], ["Zn", "1b", "1/3", "2/3", 0.5834], ["Zn", "1b", "1/3", "2/3", 0.7083], ["Zn", "1b", "1/3", "2/3", 0.7918], ["Zn", "1b", "1/3", "2/3", 0.9167], ["Zn", "1c", "2/3", "1/3", 0.1251], ["Zn", "1c", "2/3", "1/3", 0.2501], ["Zn", "1c", "2/3", "1/3", 0.4168], ["Zn", "1c", "2/3", "1/3", 0.5418], ["Zn", "1c", "2/3", "1/3", 0.6667], ["Zn", "1c", "2/3", "1/3", 0.8334], ["Zn", "1c", "2/3", "1/3", 0.9584], ["S", "1a", 0, 0, 0.0522], ["S", "1a", 0, 0, 0.1356], ["S", "1a", 0, 0, 0.2605], ["S", "1a", 0, 0, 0.344], ["S", "1a", 0, 0, 0.4689], ["S", "1a", 0, 0, 0.5938], ["S", "1a", 0, 0, 0.7188], ["S", "1a", 0, 0, 0.8438], ["S", "1a", 0, 0, 0.9688], ["S", "1b", "1/3", "2/3", 0.0104], ["S", "1b", "1/3", "2/3", 0.1773], ["S", "1b", "1/3", "2/3", 0.3022], ["S", "1b", "1/3", "2/3", 0.4273], ["S", "1b", "1/3", "2/3", 0.5522], ["S", "1b", "1/3", "2/3", 0.6771], ["S", "1b", "1/3", "2/3", 0.7605], ["S", "1b", "1/3", "2/3", 0.8855], ["S", "1c", "2/3", "1/3", 0.0938], ["S", "1c", "2/3", "1/3", 0.2189], ["S", "1c", "2/3", "1/3", 0.3856], ["S", "1c", "2/3", "1/3", 0.5105], ["S", "1c", "2/3", "1/3", 0.6355], ["S", "1c", "2/3", "1/3", 0.8022], ["S", "1c", "2/3", "1/3", 0.9271]], "relaxed_in": "r²SCAN", "starting_structure": "a calculated one from the Materials Project"}, "values": {"filled_shells": {"Zn 3d": {"electrons_per_atom": 10.0, "centre_eV": -6.13, "lower_mark_eV": -6.5, "upper_mark_eV": -5.2}, "S 3p": {"electrons_per_atom": 5.2, "centre_eV": -2.62, "lower_mark_eV": -5.8, "upper_mark_eV": -0.8}}, "shares_within_0.3_eV_of_the_valence_band_top_percent": {"S 3p": 88, "Zn 3d": 10, "the rest": 2}, "shares_within_0.3_eV_of_the_conduction_band_bottom_percent": {"S 3p": 5, "the rest": 95}, "shares_of_the_highest_filled_state_percent": {"S 3p": 89, "Zn 3d": 10, "the rest": 1}, "shares_of_the_lowest_empty_state_percent": {"the rest": 100}}, "ground_state": {"method": "r²SCAN", "program": "our DFT code", "energy_above_hull_meV_per_atom": 0, "magnetic_order": "none"}, "notes_on_the_results": {"notes": ["The rest of the states lies in shells that aren't named, such as most elements' outer s, or in no orbital, as between the atoms. At the conduction-band bottom it is so large that the named shells are a poor description. Most metals' empty p shells aren't projected on, so their neighbours' counts and shares take in part of that weight."]}, "run_times": {"this_property": ["Our DFT code, r²SCAN single point with density of states (48 atoms, 192 k-points, 867-point k-mesh for the density of states): 8.0 min on 16 vCPUs (AMD EPYC)."]}}